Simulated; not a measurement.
{"formula": "Ca4AgZn3", "space_group": "Pmm2", "property": "optical response and colour of a metal", "method": {"name": "r²SCAN", "program": "dft", "known_error": "In our tests on 21 metals, its reflectance near 633 nm missed the measured one by 4 percentage points in the median, but by 19 to 28 in copper, TiN and AuAl₂, and in an earlier test by 38 in VN."}, "notes": ["The spectrum is that of independent particles, without local fields or spin–orbit coupling. The free electrons' damping isn't calculated, but taken as 0.1 eV. The transitions between bands are smeared by 0.1 eV, and their lifetimes, which would smooth peaks and dips, are left out.", "A reflectance is a flat surface's at normal incidence, and the colour is that of its mirror reflection in daylight. They and ε are means over polarisations. The film is free-standing and has that mean ε, and the sunlight is AM1.5G. The sphere is far smaller than the wavelength, and a value for a range is a mean over photon energy.", "The lowest plasmon is taken as the first energy at which ε₁ rises through zero with an ε₂ under 2, or under 5 if that zero is sharp. The strongest peak of energy loss can lie far higher."], "structure": {"cell": {"a": 4.251, "b": 4.417, "c": 11.246}, "sites": [["Ca", "1a", 0, 0, 0], ["Ca", "1b", 0, 0.5, 0.2879], ["Ca", "1c", 0.5, 0, 0.498], ["Ca", "1d", 0.5, 0.5, 0.7892], ["Ag", "1a", 0, 0, 0.7097], ["Zn", "1b", 0, 0.5, 0.5774], ["Zn", "1c", 0.5, 0, 0.2053], ["Zn", "1d", 0.5, 0.5, 0.0824]], "relaxed_in": "r²SCAN", "starting_structure": "a calculated one from the Alexandria database"}, "values": {"unscreened_plasma_energy_of_free_electrons_eV": 4.55, "least_unscreened_plasma_energy_over_polarisations_eV": 3.46, "polarisation_of_plasmon_and_onset": "along b", "lowest_plasmon_eV": 4.02, "interband_onset_eV": null, "width_of_clear_window_above_plasmon_eV": 0.0, "reflectance_percent": {"450 nm": 63, "550 nm": 70, "633 nm": 75, "650 nm": 76}, "permittivity_at_633_nm": {"ε1": -11, "ε2": 7.0}, "interband_ε2": {"0.5 eV": 77, "0.75 eV": 39, "1 eV": 22, "1.25 eV": 18, "1.5 eV": 14, "2 eV": 6.6, "3 eV": 3.2, "5 eV": 3.1}, "plasmonic_quality_−ε1/ε2_at_633_nm": 1.6, "colour_CIELAB": {"L*": 87, "a*": -1, "b*": 5, "C*": 5}, "sunlight_absorbed_by_an_opaque_piece_percent": 25, "daylight_through_a_10_nm_film_percent": 47, "width_of_hyperbolic_range_eV": 0.0, "absorption_of_a_small_sphere_in_water_um2_per_um3": {"400 to 700 nm": 42, "700 to 1350 nm": 4.1}, "mean_interband_ε2_from_800_to_2500_nm": 30}, "ground_state": {"method": "r²SCAN", "program": "dft", "energy_above_hull_meV_per_atom": 7, "magnetic_order": "none"}, "notes_on_the_results": {"notes": ["The free electrons' plasma energy is 4.55 eV (4.4 along a, 5.5 along b and 3.5 along c). The plasmon is given for light polarised along b, where the crystal conducts best. With the transitions between bands, the lowest plasmon lies at 4.02 eV, where that polarisation's ε₁ rises through zero and ε₂, with the free electrons' part, is 1.9. By axis, the lowest plasmons are: 4.04 eV along a, 4.02 eV along b and 4.73 eV along c.", "Up to 8 eV, the mean ε₂ of the transitions between bands has a local peak of 4.1 at 5.7 eV. For light polarised along b, the ε₂ of the transitions between bands is already over 1 at 0.3 eV, the lowest energy that is looked at, so no onset is given. It is over 1 at the plasmon, so no clear window, in which it would stay under 1, opens there.", "At 633 nm, by axis, ε is −8.2 + 6.3i along a, −13 + 4.9i along b and −12 + 9.9i along c. Depending on the polarisation, it reflects 69% along a, 83% along b and 72% along c, a contrast of 14 points.", "Between 0.5 and 5 eV, a small sphere of it in water absorbs with its most prominent peak at 3.27 eV, where its cross-section for each volume is 134 μm² per μm³ and ε is −3.2 + 1.8i for the polarisation that absorbs most. The sphere's plasmon needs ε₁ near −3.5 and a small ε₂.", "From 4.03 eV to 4.85 eV, ε₁ is negative for one polarisation and positive for another, and that is the widest of several such stretches. But to count as hyperbolic it has to be larger in size than ε₂ in both, and no such range is 0.05 eV wide. Within that stretch it comes nearest at 4.27 eV, where ε is 0.96 + 2.2i along a, 0.76 + 3.2i along b and −0.83 + 1.9i along c."]}, "run_times": {"this_property": ["r²SCAN single point with independent-particle optics (8 atoms, 288 k-points, 144-point k-mesh for the optics, 131 bands, k·p interpolation between the k-points): 96 s on 4 vCPUs (AMD EPYC)."]}}